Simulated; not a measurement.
{"material": "amorphous Zn₀.₇Al₀.₃O₁.₁₅ on GaN", "family": "amorphous insulators on GaN and silicon carbide", "design": {"channel": "GaN", "host": "Zn", "guest": "Al", "share": 0.3, "nitrogen": 0}, "what": "one periodic stack of amorphous Zn₀.₇Al₀.₃O₁.₁₅ and GaN(0001), with two interfaces", "formula": "Al20Ga120Zn46H18N120O85", "method": "Quenched from the melt with the learned potential PET-MAD, and partly relaxed in r²SCAN with the channel's inner planes held. The barriers use this stack's line-up, HSE06 edges for the channel, and dielectric-dependent PBE0 edges for the vibrating glass. The channel is two mirrored halves, whose backs are capped with hydrogen and face each other across a gap.", "check_against_measurements": {"summary": "Barriers for holes were compared with 18 photoemission values from three groups, mostly of simple oxides on GaN. A change of insulator within one group's values was 0.63 eV off, against 1.03 eV for predicting no change, but among the metal oxides alone it was hardly better than predicting no change. Barriers for electrons failed the same check (1.6 eV off, no better than no change), and oxynitrides, the interface's own dipole and the other properties are unchecked.", "properties": {"barrier for holes": {"bar": "missed, with an error in a change of 0.63 eV, where 0.5 was allowed and predicting no change gives 1.03", "least_change_taken_as_resolved": "0.65 eV"}}, "failed": {"barrier for electrons": "an error in a change of 1.63 eV, against a bar of 0.50 and 1.60 for predicting no change"}}, "known_limit": "Against 12 measured cases on GaN and SiC, ten of this method's conduction edges were within about 0.8 eV, as often high as low. MgO's was about 3 eV too low, and that of an oxide of Al and Ti 1.5 eV too high. So a change in the barrier for electrons between insulators was no better than predicting none.", "caveats": ["By our own rule, a cell is partly crystallised if its cations' strongest Bragg peak is over half a perfect crystal's. Glassy ones have 0.15 to 0.4 of it, and some lie between.", "The hybrid's gaps of these glasses can miss those of real films by about 2 eV either way. Silica's is 9.9 eV against a measured 8.9 (Afanas'ev and Stesmans, 2000), and MgO's barriers on GaN are 2.3 eV for holes and 0.1 for electrons, against a measured 1.2 and 2.8 (Supardan and colleagues, 2019)."], "against_photoemission": "This very pair wasn't compared. In the check's ZnO on GaN, the barrier for holes is 0.71 eV below one group's measured value. This design may miss by another amount.", "quench_ps": 14.1, "partly_crystallised": false, "strongest_bragg_peak_of_the_cations": 0.314, "barriers_ev": {"electrons": 0.213, "holes": 1.083}, "r2scan_gap_at_one_k_point_ev": 2.259, "largest_force_left_ev_angstrom": 0.06, "structure_from_learned_potential": {"lattice_angstrom": [[9.567, 5.524, 0.0], [-9.567, 5.524, 0.0], [0.0, 0.0, 48.882]], "sites_fractional": [["Ga", 0.9988, 0.5008, 0.5736], ["Ga", 0.169, 0.8367, 0.575], ["Ga", 0.0017, 0.0035, 0.573], ["Ga", 0.1663, 0.3351, 0.5718], ["Ga", 0.3336, 0.6656, 0.5739], ["Ga", 0.3347, 0.166, 0.5708], ["Ga", 0.4979, 0.4985, 0.5744], ["Ga", 0.6682, 0.833, 0.5759], ["Ga", 0.5008, 0.999, 0.5738], ["Ga", 0.6694, 0.3339, 0.5739], ["Ga", 0.8342, 0.6686, 0.5742], ["Ga", 0.8315, 0.1693, 0.5742], ["N", 0.1671, 0.6683, 0.5614], ["N", 0.3344, 0.9988, 0.5602], ["N", 0.1678, 0.1685, 0.5596], ["N", 0.3349, 0.5007, 0.5603], ["N", 0.502, 0.8324, 0.5615], ["N", 0.5035, 0.3358, 0.5606], ["N", 0.6647, 0.6656, 0.5617], ["N", 0.8317, 0.001, 0.5615], ["N", 0.6654, 0.1668, 0.5605], ["N", 0.833, 0.5016, 0.5607], ["N", 0.0013, 0.8349, 0.5611], ["N", 0.9993, 0.3341, 0.5604], ["Ga", 0.1668, 0.6671, 0.5213], ["Ga", 0.3334, 0.999, 0.5206], ["Ga", 0.1664, 0.1667, 0.5201], ["Ga", 0.3341, 0.5005, 0.5206], ["Ga", 0.5007, 0.8332, 0.5214], ["Ga", 0.5013, 0.3345, 0.5207], ["Ga", 0.6663, 0.6667, 0.5214], ["Ga", 0.8325, 0.9999, 0.5213], ["Ga", 0.6664, 0.1666, 0.5208], ["Ga", 0.8332, 0.5003, 0.5209], ["Ga", 0.0004, 0.8333, 0.5211], ["Ga", 0.9994, 0.3333, 0.5207], ["N", 0.0, 0.5, 0.5078], ["N", 0.1667, 0.8333, 0.5078], ["N", 0.0, 0.0, 0.5078], ["N", 0.1667, 0.3333, 0.5078], ["N", 0.3333, 0.6667, 0.5078], ["N", 0.3333, 0.1667, 0.5078], ["N", 0.5, 0.5, 0.5078], ["N", 0.6667, 0.8333, 0.5078], ["N", 0.5, 0.0, 0.5078], ["N", 0.6667, 0.3333, 0.5078], ["N", 0.8333, 0.6667, 0.5078], ["N", 0.8333, 0.1667, 0.5078], ["Ga", 0.0, 0.5, 0.4677], ["Ga", 0.1667, 0.8333, 0.4677], ["Ga", 0.0, 0.0, 0.4677], ["Ga", 0.1667, 0.3333, 0.4677], ["Ga", 0.3333, 0.6667, 0.4677], ["Ga", 0.3333, 0.1667, 0.4677], ["Ga", 0.5, 0.5, 0.4677], ["Ga", 0.6667, 0.8333, 0.4677], ["Ga", 0.5, 0.0, 0.4677], ["Ga", 0.6667, 0.3333, 0.4677], ["Ga", 0.8333, 0.6667, 0.4677], ["Ga", 0.8333, 0.1667, 0.4677], ["N", 0.1667, 0.6667, 0.4546], ["N", 0.3333, 1.0, 0.4546], ["N", 0.1667, 0.1667, 0.4546], ["N", 0.3333, 0.5, 0.4546], ["N", 0.5, 0.8333, 0.4546], ["N", 0.5, 0.3333, 0.4546], ["N", 0.6667, 0.6667, 0.4546], ["N", 0.8333, 1.0, 0.4546], ["N", 0.6667, 0.1667, 0.4546], ["N", 0.8333, 0.5, 0.4546], ["N", 0.0, 0.8333, 0.4546], ["N", 1.0, 0.3333, 0.4546], ["Ga", 0.1667, 0.6667, 0.4146], ["Ga", 0.3333, 1.0, 0.4146], ["Ga", 0.1667, 0.1667, 0.4146], ["Ga", 0.3333, 0.5, 0.4146], ["Ga", 0.5, 0.8333, 0.4146], ["Ga", 0.5, 0.3333, 0.4146], ["Ga", 0.6667, 0.6667, 0.4146], ["Ga", 0.8333, 1.0, 0.4146], ["Ga", 0.6667, 0.1667, 0.4146], ["Ga", 0.8333, 0.5, 0.4146], ["Ga", 0.0, 0.8333, 0.4146], ["Ga", 1.0, 0.3333, 0.4146], ["N", 0.0, 0.5, 0.4015], ["N", 0.1667, 0.8333, 0.4015], ["N", 0.0, 0.0, 0.4015], ["N", 0.1667, 0.3333, 0.4015], ["N", 0.3333, 0.6667, 0.4015], ["N", 0.3333, 0.1667, 0.4015], ["N", 0.5, 0.5, 0.4015], ["N", 0.6667, 0.8333, 0.4015], ["N", 0.5, 0.0, 0.4015], ["N", 0.6667, 0.3333, 0.4015], ["N", 0.8333, 0.6667, 0.4015], ["N", 0.8333, 0.1667, 0.4015], ["Ga", 0.0, 0.5, 0.3615], ["Ga", 0.1667, 0.8333, 0.3615], ["Ga", 0.0, 0.0, 0.3615], ["Ga", 0.1667, 0.3333, 0.3615], ["Ga", 0.3333, 0.6667, 0.3615], ["Ga", 0.3333, 0.1667, 0.3615], ["Ga", 0.5, 0.5, 0.3615], ["Ga", 0.6667, 0.8333, 0.3615], ["Ga", 0.5, 0.0, 0.3615], ["Ga", 0.6667, 0.3333, 0.3615], ["Ga", 0.8333, 0.6667, 0.3615], ["Ga", 0.8333, 0.1667, 0.3615], ["N", 0.1667, 0.6667, 0.3484], ["N", 0.3333, 1.0, 0.3484], ["N", 0.1667, 0.1667, 0.3484], ["N", 0.3333, 0.5, 0.3484], ["N", 0.5, 0.8333, 0.3484], ["N", 0.5, 0.3333, 0.3484], ["N", 0.6667, 0.6667, 0.3484], ["N", 0.8333, 1.0, 0.3484], ["N", 0.6667, 0.1667, 0.3484], ["N", 0.8333, 0.5, 0.3484], ["N", 0.0, 0.8333, 0.3484], ["N", 1.0, 0.3333, 0.3484], ["H", 0.3333, 1.0, 0.3275], ["H", 0.1667, 0.1667, 0.3275], ["H", 0.3333, 0.5, 0.3275], ["H", 0.5, 0.8333, 0.3275], ["H", 0.6667, 0.6667, 0.3275], ["H", 0.6667, 0.1667, 0.3275], ["H", 0.8333, 0.5, 0.3275], ["H", 0.0, 0.8333, 0.3275], ["H", 1.0, 0.3333, 0.3275], ["Ga", 0.9994, 0.4972, 0.9984], ["Ga", 0.169, 0.8337, 0.0012], ["Ga", 0.0062, 0.0027, 0.0022], ["Ga", 0.1683, 0.3351, 0.9986], ["Ga", 0.3356, 0.6678, 0.9985], ["Ga", 0.3401, 0.1698, 0.0024], ["Ga", 0.501, 0.5034, 0.0002], ["Ga", 0.6784, 0.8357, 0.0013], ["Ga", 0.5043, 0.9999, 0.9997], ["Ga", 0.6713, 0.3356, 0.0012], ["Ga", 0.8342, 0.6662, 0.9997], ["Ga", 0.841, 0.1664, 0.0002], ["N", 0.1673, 0.6646, 0.0119], ["N", 0.3377, 0.0, 0.0141], ["N", 0.1739, 0.173, 0.0135], ["N", 0.3336, 0.5018, 0.0129], ["N", 0.505, 0.8328, 0.0117], ["N", 0.5052, 0.3382, 0.0132], ["N", 0.6683, 0.6643, 0.0139], ["N", 0.84, 0.0031, 0.015], ["N", 0.6723, 0.1676, 0.0126], ["N", 0.8374, 0.5008, 0.0133], ["N", 0.0006, 0.8314, 0.0134], ["N", 0.0042, 0.3362, 0.0129], ["Ga", 0.1665, 0.6656, 0.0525], ["Ga", 0.3341, 0.9998, 0.0536], ["Ga", 0.1676, 0.1684, 0.0533], ["Ga", 0.333, 0.5001, 0.0527], ["Ga", 0.5004, 0.833, 0.0525], ["Ga", 0.501, 0.3347, 0.0534], ["Ga", 0.667, 0.666, 0.0533], ["Ga", 0.8341, 0.0007, 0.054], ["Ga", 0.6677, 0.1666, 0.0529], ["Ga", 0.8345, 0.5005, 0.053], ["Ga", 0.9995, 0.8325, 0.0533], ["Ga", 0.0008, 0.334, 0.0527], ["N", 0.0, 0.5, 0.0662], ["N", 0.1667, 0.8333, 0.0662], ["N", 0.0, 0.0, 0.0662], ["N", 0.1667, 0.3333, 0.0662], ["N", 0.3333, 0.6667, 0.0662], ["N", 0.3333, 0.1667, 0.0662], ["N", 0.5, 0.5, 0.0662], ["N", 0.6667, 0.8333, 0.0662], ["N", 0.5, 0.0, 0.0662], ["N", 0.6667, 0.3333, 0.0662], ["N", 0.8333, 0.6667, 0.0662], ["N", 0.8333, 0.1667, 0.0662], ["Ga", 0.0, 0.5, 0.1063], ["Ga", 0.1667, 0.8333, 0.1063], ["Ga", 0.0, 0.0, 0.1063], ["Ga", 0.1667, 0.3333, 0.1063], ["Ga", 0.3333, 0.6667, 0.1063], ["Ga", 0.3333, 0.1667, 0.1063], ["Ga", 0.5, 0.5, 0.1063], ["Ga", 0.6667, 0.8333, 0.1063], ["Ga", 0.5, 0.0, 0.1063], ["Ga", 0.6667, 0.3333, 0.1063], ["Ga", 0.8333, 0.6667, 0.1063], ["Ga", 0.8333, 0.1667, 0.1063], ["N", 0.1667, 0.6667, 0.1194], ["N", 0.3333, 1.0, 0.1194], ["N", 0.1667, 0.1667, 0.1194], ["N", 0.3333, 0.5, 0.1194], ["N", 0.5, 0.8333, 0.1194], ["N", 0.5, 0.3333, 0.1194], ["N", 0.6667, 0.6667, 0.1194], ["N", 0.8333, 1.0, 0.1194], ["N", 0.6667, 0.1667, 0.1194], ["N", 0.8333, 0.5, 0.1194], ["N", 0.0, 0.8333, 0.1194], ["N", 1.0, 0.3333, 0.1194], ["Ga", 0.1667, 0.6667, 0.1594], ["Ga", 0.3333, 1.0, 0.1594], ["Ga", 0.1667, 0.1667, 0.1594], ["Ga", 0.3333, 0.5, 0.1594], ["Ga", 0.5, 0.8333, 0.1594], ["Ga", 0.5, 0.3333, 0.1594], ["Ga", 0.6667, 0.6667, 0.1594], ["Ga", 0.8333, 1.0, 0.1594], ["Ga", 0.6667, 0.1667, 0.1594], ["Ga", 0.8333, 0.5, 0.1594], ["Ga", 0.0, 0.8333, 0.1594], ["Ga", 1.0, 0.3333, 0.1594], ["N", 0.0, 0.5, 0.1725], ["N", 0.1667, 0.8333, 0.1725], ["N", 0.0, 0.0, 0.1725], ["N", 0.1667, 0.3333, 0.1725], ["N", 0.3333, 0.6667, 0.1725], ["N", 0.3333, 0.1667, 0.1725], ["N", 0.5, 0.5, 0.1725], ["N", 0.6667, 0.8333, 0.1725], ["N", 0.5, 0.0, 0.1725], ["N", 0.6667, 0.3333, 0.1725], ["N", 0.8333, 0.6667, 0.1725], ["N", 0.8333, 0.1667, 0.1725], ["Ga", 0.0, 0.5, 0.2125], ["Ga", 0.1667, 0.8333, 0.2125], ["Ga", 0.0, 0.0, 0.2125], ["Ga", 0.1667, 0.3333, 0.2125], ["Ga", 0.3333, 0.6667, 0.2125], ["Ga", 0.3333, 0.1667, 0.2125], ["Ga", 0.5, 0.5, 0.2125], ["Ga", 0.6667, 0.8333, 0.2125], ["Ga", 0.5, 0.0, 0.2125], ["Ga", 0.6667, 0.3333, 0.2125], ["Ga", 0.8333, 0.6667, 0.2125], ["Ga", 0.8333, 0.1667, 0.2125], ["N", 0.1667, 0.6667, 0.2256], ["N", 0.3333, 1.0, 0.2256], ["N", 0.1667, 0.1667, 0.2256], ["N", 0.3333, 0.5, 0.2256], ["N", 0.5, 0.8333, 0.2256], ["N", 0.5, 0.3333, 0.2256], ["N", 0.6667, 0.6667, 0.2256], ["N", 0.8333, 1.0, 0.2256], ["N", 0.6667, 0.1667, 0.2256], ["N", 0.8333, 0.5, 0.2256], ["N", 0.0, 0.8333, 0.2256], ["N", 1.0, 0.3333, 0.2256], ["H", 0.3333, 1.0, 0.2465], ["H", 0.1667, 0.1667, 0.2465], ["H", 0.3333, 0.5, 0.2465], ["H", 0.5, 0.8333, 0.2465], ["H", 0.6667, 0.6667, 0.2465], ["H", 0.6667, 0.1667, 0.2465], ["H", 0.8333, 0.5, 0.2465], ["H", 0.0, 0.8333, 0.2465], ["H", 1.0, 0.3333, 0.2465], ["O", 0.949, 0.2859, 0.9038], ["O", 0.866, 0.0533, 0.6584], ["O", 0.4959, 0.3429, 0.8869], ["O", 0.8687, 0.8842, 0.819], ["O", 0.2224, 0.0263, 0.9181], ["O", 0.7951, 0.9422, 0.8702], ["O", 0.1787, 0.3385, 0.61], ["O", 0.6613, 0.3314, 0.962], ["Zn", 0.4546, 0.1314, 0.7668], ["O", 0.8308, 0.6723, 0.612], ["Zn", 0.3759, 0.2475, 0.6773], ["Zn", 0.6684, 0.5249, 0.8904], ["O", 0.0034, 0.8491, 0.6524], ["Zn", 0.9994, 0.6708, 0.8921], ["Zn", 0.3484, 0.9865, 0.8283], ["Zn", 0.6714, 0.6674, 0.9474], ["O", 0.9698, 0.5331, 0.8626], ["O", 0.8339, 0.4922, 0.6521], ["Zn", 0.9374, 0.0996, 0.7459], ["Al", 0.0115, 0.8983, 0.7402], ["Al", 0.2456, 0.6375, 0.6836], ["O", 0.7305, 0.9753, 0.9258], ["Zn", 0.4034, 0.4437, 0.7706], ["O", 0.6041, 0.5235, 0.668], ["O", 0.492, 0.4523, 0.8064], ["O", 0.3244, 0.6609, 0.9596], ["O", 0.009, 0.0205, 0.6106], ["O", 0.7555, 0.3669, 0.8089], ["Zn", 0.1515, 0.1317, 0.8429], ["O", 0.003, 0.3443, 0.6523], ["O", 0.094, 0.8208, 0.7195], ["Al", 0.8989, 0.2075, 0.6761], ["Zn", 0.8199, 0.342, 0.7724], ["Zn", 0.2894, 0.1891, 0.7295], ["Zn", 0.5695, 0.9874, 0.9252], ["Al", 0.8459, 0.348, 0.6331], ["O", 0.5511, 0.1559, 0.9165], ["O", 0.3535, 0.1576, 0.9641], ["Zn", 0.0143, 0.8495, 0.8087], ["Zn", 0.0093, 0.6767, 0.6329], ["O", 0.5159, 0.6925, 0.8533], ["O", 0.1791, 0.8504, 0.6129], ["O", 0.8096, 0.6223, 0.9626], ["O", 0.4679, 0.8466, 0.8968], ["O", 0.4581, 0.145, 0.6636], ["O", 0.3451, 0.2392, 0.7681], ["Al", 0.8974, 0.0565, 0.8133], ["Zn", 0.239, 0.7521, 0.9401], ["O", 0.8443, 0.6161, 0.7045], ["O", 0.4997, 0.999, 0.6116], ["Zn", 0.9837, 0.7861, 0.6869], ["O", 0.5996, 0.5606, 0.7525], ["O", 0.7451, 0.2138, 0.6613], ["Zn", 0.997, 0.3218, 0.942], ["Zn", 0.9993, 0.1789, 0.6289], ["Zn", 0.0858, 0.6868, 0.7749], ["O", 0.3386, 0.1768, 0.6088], ["O", 0.1934, 0.7534, 0.903], ["Zn", 0.3696, 0.6892, 0.754], ["O", 0.1039, 0.5265, 0.7042], ["Zn", 0.1551, 0.5055, 0.6312], ["Al", 0.0844, 0.9906, 0.8976], ["O", 0.1484, 0.1618, 0.8821], ["O", 0.6602, 0.3366, 0.7003], ["O", 0.3634, 0.0544, 0.7318], ["Zn", 0.5, 0.1628, 0.625], ["O", 0.9826, 0.498, 0.7562], ["O", 0.6744, 0.332, 0.6126], ["Zn", 0.6709, 0.506, 0.6278], ["O", 0.5676, 0.8089, 0.7617], ["O", 0.0749, 0.8787, 0.7714], ["O", 0.5177, 0.8574, 0.6544], ["O", 0.092, 0.0762, 0.7308], ["O", 0.489, 0.5293, 0.9627], ["Zn", 0.5973, 0.4127, 0.7309], ["O", 0.0038, 0.174, 0.8389], ["Zn", 0.6105, 0.3978, 0.7913], ["Al", 0.1886, 0.0113, 0.952], ["Al", 0.8164, 0.4816, 0.9474], ["O", 0.2007, 0.0314, 0.8195], ["O", 0.8359, 0.8586, 0.7399], ["Al", 0.2753, 0.8721, 0.7277], ["O", 0.4146, 0.3717, 0.7078], ["O", 0.6018, 0.0476, 0.704], ["O", 0.7208, 0.0292, 0.8185], ["Al", 0.6026, 0.1753, 0.683], ["Zn", 0.8381, 0.5213, 0.8338], ["O", 0.962, 0.4704, 0.9602], ["Zn", 0.736, 0.1508, 0.729], ["O", 0.6611, 0.6918, 0.9075], ["Zn", 0.6866, 0.0075, 0.6358], ["O", 0.6767, 0.8282, 0.6144], ["O", 0.753, 0.8437, 0.9674], ["O", 0.0005, 0.1135, 0.7837], ["O", 0.986, 0.4935, 0.6113], ["Zn", 0.8537, 0.8055, 0.8546], ["O", 0.6803, 0.2498, 0.864], ["O", 0.8859, 0.1541, 0.9644], ["O", 0.5001, 0.0609, 0.8005], ["O", 0.3305, 0.6547, 0.6116], ["O", 0.4783, 0.4729, 0.6138], ["Zn", 0.3181, 0.3218, 0.8964], ["Zn", 0.4653, 0.6688, 0.8917], ["Al", 0.8736, 0.0005, 0.9491], ["O", 0.5092, 0.0214, 0.9624], ["O", 0.299, 0.804, 0.846], ["Zn", 0.855, 0.8553, 0.6304], ["Al", 0.3342, 0.5111, 0.9473], ["Zn", 0.1679, 0.0989, 0.7824], ["Zn", 0.5628, 0.5754, 0.8346], ["O", 0.7347, 0.5996, 0.8529], ["Al", 0.5123, 0.1742, 0.95], ["O", 0.2676, 0.7844, 0.7589], ["Zn", 0.9571, 0.1676, 0.8769], ["Al", 0.5251, 0.1978, 0.8832], ["Al", 0.7384, 0.4911, 0.6805], ["O", 0.2339, 0.2134, 0.6523], ["O", 0.6328, 0.3096, 0.759], ["O", 0.3446, 0.4955, 0.9115], ["O", 0.177, 0.8526, 0.9636], ["O", 0.3587, 0.5698, 0.6715], ["Zn", 0.5346, 0.8533, 0.6937], ["Zn", 0.6149, 0.9779, 0.782], ["Zn", 0.6663, 0.1814, 0.8266], ["O", 0.0419, 0.0207, 0.9649], ["O", 0.7804, 0.1465, 0.7653], ["O", 0.0156, 0.8433, 0.8759], ["O", 0.3933, 0.0411, 0.8689], ["Zn", 0.4929, 0.6905, 0.6345], ["O", 0.9274, 0.2252, 0.713], ["O", 0.3369, 0.7881, 0.7051], ["O", 0.1804, 0.3676, 0.9607], ["Al", 0.3156, 0.3152, 0.6231], ["O", 0.5686, 0.7036, 0.7092], ["Al", 0.6554, 0.7355, 0.7419], ["Zn", 0.6367, 0.8788, 0.8444], ["Al", 0.764, 0.877, 0.9031], ["Zn", 0.9772, 0.5751, 0.7201], ["Zn", 0.1222, 0.6604, 0.8408], ["Zn", 0.1612, 0.0103, 0.6314], ["Zn", 0.3412, 0.8298, 0.6314], ["Al", 0.482, 0.5437, 0.6902], ["O", 0.0079, 0.6695, 0.8116], ["Zn", 0.1007, 0.4196, 0.735], ["O", 0.8291, 0.1879, 0.6117], ["O", 0.2767, 0.4912, 0.7535], ["O", 0.8216, 0.5069, 0.9112], ["O", 0.1818, 0.6777, 0.6539], ["Al", 0.3344, 0.8646, 0.8806], ["O", 0.935, 0.9529, 0.9175], ["Zn", 0.8518, 0.3638, 0.8852]]}, "structure_after_r2scan": {"lattice_angstrom": [[9.567, 5.524, 0.0], [-9.567, 5.524, 0.0], [0.0, 0.0, 48.882]], "sites_fractional": [["Ga", 0.9946, 0.4983, 0.5742], ["Ga", 0.1663, 0.8352, 0.5757], ["Ga", 0.999, 0.0017, 0.5732], ["Ga", 0.1633, 0.3337, 0.5718], ["Ga", 0.3291, 0.6633, 0.574], ["Ga", 0.3317, 0.165, 0.5707], ["Ga", 0.4949, 0.4972, 0.5743], ["Ga", 0.6653, 0.8309, 0.5753], ["Ga", 0.4979, 0.9971, 0.5738], ["Ga", 0.6655, 0.3315, 0.5737], ["Ga", 0.8314, 0.6671, 0.5747], ["Ga", 0.8277, 0.1675, 0.5736], ["N", 0.163, 0.6665, 0.5617], ["N", 0.3315, 0.9974, 0.5604], ["N", 0.1649, 0.1673, 0.5596], ["N", 0.332, 0.4993, 0.5602], ["N", 0.4984, 0.8301, 0.5614], ["N", 0.5005, 0.3349, 0.5605], ["N", 0.6624, 0.6636, 0.5616], ["N", 0.8295, 0.9995, 0.5613], ["N", 0.6617, 0.1649, 0.5601], ["N", 0.8299, 0.5, 0.5608], ["N", 0.999, 0.8334, 0.5614], ["N", 0.9968, 0.3332, 0.5604], ["Ga", 0.1661, 0.6669, 0.5215], ["Ga", 0.333, 0.9987, 0.5207], ["Ga", 0.166, 0.1666, 0.5202], ["Ga", 0.3338, 0.5004, 0.5206], ["Ga", 0.5002, 0.833, 0.5214], ["Ga", 0.501, 0.3345, 0.5207], ["Ga", 0.6662, 0.6664, 0.5214], ["Ga", 0.8324, 0.9998, 0.5213], ["Ga", 0.6658, 0.1665, 0.5207], ["Ga", 0.8329, 0.5002, 0.5211], ["Ga", 0.0002, 0.8331, 0.5214], ["Ga", 0.9993, 0.3335, 0.5207], ["N", 0.0, 0.5, 0.5078], ["N", 0.1667, 0.8333, 0.5078], ["N", 0.0, 0.0, 0.5078], ["N", 0.1667, 0.3333, 0.5078], ["N", 0.3333, 0.6667, 0.5078], ["N", 0.3333, 0.1667, 0.5078], ["N", 0.5, 0.5, 0.5078], ["N", 0.6667, 0.8333, 0.5078], ["N", 0.5, 0.0, 0.5078], ["N", 0.6667, 0.3333, 0.5078], ["N", 0.8333, 0.6667, 0.5078], ["N", 0.8333, 0.1667, 0.5078], ["Ga", 0.0, 0.5, 0.4677], ["Ga", 0.1667, 0.8333, 0.4677], ["Ga", 0.0, 0.0, 0.4677], ["Ga", 0.1667, 0.3333, 0.4677], ["Ga", 0.3333, 0.6667, 0.4677], ["Ga", 0.3333, 0.1667, 0.4677], ["Ga", 0.5, 0.5, 0.4677], ["Ga", 0.6667, 0.8333, 0.4677], ["Ga", 0.5, 0.0, 0.4677], ["Ga", 0.6667, 0.3333, 0.4677], ["Ga", 0.8333, 0.6667, 0.4677], ["Ga", 0.8333, 0.1667, 0.4677], ["N", 0.1667, 0.6667, 0.4546], ["N", 0.3333, 1.0, 0.4546], ["N", 0.1667, 0.1667, 0.4546], ["N", 0.3333, 0.5, 0.4546], ["N", 0.5, 0.8333, 0.4546], ["N", 0.5, 0.3333, 0.4546], ["N", 0.6667, 0.6667, 0.4546], ["N", 0.8333, 1.0, 0.4546], ["N", 0.6667, 0.1667, 0.4546], ["N", 0.8333, 0.5, 0.4546], ["N", 0.0, 0.8333, 0.4546], ["N", 1.0, 0.3333, 0.4546], ["Ga", 0.1667, 0.6667, 0.4146], ["Ga", 0.3333, 1.0, 0.4146], ["Ga", 0.1667, 0.1667, 0.4146], ["Ga", 0.3333, 0.5, 0.4146], ["Ga", 0.5, 0.8333, 0.4146], ["Ga", 0.5, 0.3333, 0.4146], ["Ga", 0.6667, 0.6667, 0.4146], ["Ga", 0.8333, 1.0, 0.4146], ["Ga", 0.6667, 0.1667, 0.4146], ["Ga", 0.8333, 0.5, 0.4146], ["Ga", 0.0, 0.8333, 0.4146], ["Ga", 1.0, 0.3333, 0.4146], ["N", 0.0, 0.5, 0.4015], ["N", 0.1667, 0.8333, 0.4015], ["N", 0.0, 0.0, 0.4015], ["N", 0.1667, 0.3333, 0.4015], ["N", 0.3333, 0.6667, 0.4015], ["N", 0.3333, 0.1667, 0.4015], ["N", 0.5, 0.5, 0.4015], ["N", 0.6667, 0.8333, 0.4015], ["N", 0.5, 0.0, 0.4015], ["N", 0.6667, 0.3333, 0.4015], ["N", 0.8333, 0.6667, 0.4015], ["N", 0.8333, 0.1667, 0.4015], ["Ga", 0.0, 0.5, 0.3615], ["Ga", 0.1667, 0.8333, 0.3615], ["Ga", 0.0, 0.0, 0.3615], ["Ga", 0.1667, 0.3333, 0.3615], ["Ga", 0.3333, 0.6667, 0.3615], ["Ga", 0.3333, 0.1667, 0.3615], ["Ga", 0.5, 0.5, 0.3615], ["Ga", 0.6667, 0.8333, 0.3615], ["Ga", 0.5, 0.0, 0.3615], ["Ga", 0.6667, 0.3333, 0.3615], ["Ga", 0.8333, 0.6667, 0.3615], ["Ga", 0.8333, 0.1667, 0.3615], ["N", 0.1667, 0.6667, 0.3484], ["N", 0.3333, 1.0, 0.3484], ["N", 0.1667, 0.1667, 0.3484], ["N", 0.3333, 0.5, 0.3484], ["N", 0.5, 0.8333, 0.3484], ["N", 0.5, 0.3333, 0.3484], ["N", 0.6667, 0.6667, 0.3484], ["N", 0.8333, 1.0, 0.3484], ["N", 0.6667, 0.1667, 0.3484], ["N", 0.8333, 0.5, 0.3484], ["N", 0.0, 0.8333, 0.3484], ["N", 1.0, 0.3333, 0.3484], ["H", 0.3333, 1.0, 0.3275], ["H", 0.1667, 0.1667, 0.3275], ["H", 0.3333, 0.5, 0.3275], ["H", 0.5, 0.8333, 0.3275], ["H", 0.6667, 0.6667, 0.3275], ["H", 0.6667, 0.1667, 0.3275], ["H", 0.8333, 0.5, 0.3275], ["H", 0.0, 0.8333, 0.3275], ["H", 1.0, 0.3333, 0.3275], ["Ga", 0.9979, 0.4968, 0.9982], ["Ga", 0.1681, 0.8338, 0.0009], ["Ga", 0.0047, 0.0021, 0.0021], ["Ga", 0.1667, 0.3346, 0.9985], ["Ga", 0.3342, 0.6676, 0.9984], ["Ga", 0.3383, 0.1692, 0.0023], ["Ga", 0.4994, 0.5029, 0.0002], ["Ga", 0.6769, 0.8353, 0.0014], ["Ga", 0.503, 0.9999, 0.9997], ["Ga", 0.6698, 0.3351, 0.0012], ["Ga", 0.8328, 0.6659, 0.9997], ["Ga", 0.8399, 0.1663, 0.0001], ["N", 0.1662, 0.6647, 0.0117], ["N", 0.3365, 0.9999, 0.0141], ["N", 0.1725, 0.1727, 0.0135], ["N", 0.3324, 0.5017, 0.0128], ["N", 0.5038, 0.8327, 0.0116], ["N", 0.5038, 0.3376, 0.0132], ["N", 0.667, 0.6638, 0.0139], ["N", 0.8391, 0.0029, 0.015], ["N", 0.6714, 0.1675, 0.0127], ["N", 0.8361, 0.5004, 0.0133], ["N", 0.9997, 0.8312, 0.0133], ["N", 0.0031, 0.3362, 0.0128], ["Ga", 0.1663, 0.6656, 0.0524], ["Ga", 0.3338, 0.9997, 0.0535], ["Ga", 0.1674, 0.1684, 0.0533], ["Ga", 0.3328, 0.5001, 0.0527], ["Ga", 0.5002, 0.833, 0.0525], ["Ga", 0.5008, 0.3346, 0.0533], ["Ga", 0.6668, 0.6659, 0.0533], ["Ga", 0.834, 0.0007, 0.0539], ["Ga", 0.6676, 0.1666, 0.0528], ["Ga", 0.8343, 0.5004, 0.053], ["Ga", 0.9994, 0.8325, 0.0532], ["Ga", 0.0007, 0.3341, 0.0527], ["N", 0.0, 0.5, 0.0662], ["N", 0.1667, 0.8333, 0.0662], ["N", 0.0, 0.0, 0.0662], ["N", 0.1667, 0.3333, 0.0662], ["N", 0.3333, 0.6667, 0.0662], ["N", 0.3333, 0.1667, 0.0662], ["N", 0.5, 0.5, 0.0662], ["N", 0.6667, 0.8333, 0.0662], ["N", 0.5, 0.0, 0.0662], ["N", 0.6667, 0.3333, 0.0662], ["N", 0.8333, 0.6667, 0.0662], ["N", 0.8333, 0.1667, 0.0662], ["Ga", 0.0, 0.5, 0.1063], ["Ga", 0.1667, 0.8333, 0.1063], ["Ga", 0.0, 0.0, 0.1063], ["Ga", 0.1667, 0.3333, 0.1063], ["Ga", 0.3333, 0.6667, 0.1063], ["Ga", 0.3333, 0.1667, 0.1063], ["Ga", 0.5, 0.5, 0.1063], ["Ga", 0.6667, 0.8333, 0.1063], ["Ga", 0.5, 0.0, 0.1063], ["Ga", 0.6667, 0.3333, 0.1063], ["Ga", 0.8333, 0.6667, 0.1063], ["Ga", 0.8333, 0.1667, 0.1063], ["N", 0.1667, 0.6667, 0.1194], ["N", 0.3333, 1.0, 0.1194], ["N", 0.1667, 0.1667, 0.1194], ["N", 0.3333, 0.5, 0.1194], ["N", 0.5, 0.8333, 0.1194], ["N", 0.5, 0.3333, 0.1194], ["N", 0.6667, 0.6667, 0.1194], ["N", 0.8333, 1.0, 0.1194], ["N", 0.6667, 0.1667, 0.1194], ["N", 0.8333, 0.5, 0.1194], ["N", 0.0, 0.8333, 0.1194], ["N", 1.0, 0.3333, 0.1194], ["Ga", 0.1667, 0.6667, 0.1594], ["Ga", 0.3333, 1.0, 0.1594], ["Ga", 0.1667, 0.1667, 0.1594], ["Ga", 0.3333, 0.5, 0.1594], ["Ga", 0.5, 0.8333, 0.1594], ["Ga", 0.5, 0.3333, 0.1594], ["Ga", 0.6667, 0.6667, 0.1594], ["Ga", 0.8333, 1.0, 0.1594], ["Ga", 0.6667, 0.1667, 0.1594], ["Ga", 0.8333, 0.5, 0.1594], ["Ga", 0.0, 0.8333, 0.1594], ["Ga", 1.0, 0.3333, 0.1594], ["N", 0.0, 0.5, 0.1725], ["N", 0.1667, 0.8333, 0.1725], ["N", 0.0, 0.0, 0.1725], ["N", 0.1667, 0.3333, 0.1725], ["N", 0.3333, 0.6667, 0.1725], ["N", 0.3333, 0.1667, 0.1725], ["N", 0.5, 0.5, 0.1725], ["N", 0.6667, 0.8333, 0.1725], ["N", 0.5, 0.0, 0.1725], ["N", 0.6667, 0.3333, 0.1725], ["N", 0.8333, 0.6667, 0.1725], ["N", 0.8333, 0.1667, 0.1725], ["Ga", 0.0, 0.5, 0.2125], ["Ga", 0.1667, 0.8333, 0.2125], ["Ga", 0.0, 0.0, 0.2125], ["Ga", 0.1667, 0.3333, 0.2125], ["Ga", 0.3333, 0.6667, 0.2125], ["Ga", 0.3333, 0.1667, 0.2125], ["Ga", 0.5, 0.5, 0.2125], ["Ga", 0.6667, 0.8333, 0.2125], ["Ga", 0.5, 0.0, 0.2125], ["Ga", 0.6667, 0.3333, 0.2125], ["Ga", 0.8333, 0.6667, 0.2125], ["Ga", 0.8333, 0.1667, 0.2125], ["N", 0.1667, 0.6667, 0.2256], ["N", 0.3333, 1.0, 0.2256], ["N", 0.1667, 0.1667, 0.2256], ["N", 0.3333, 0.5, 0.2256], ["N", 0.5, 0.8333, 0.2256], ["N", 0.5, 0.3333, 0.2256], ["N", 0.6667, 0.6667, 0.2256], ["N", 0.8333, 1.0, 0.2256], ["N", 0.6667, 0.1667, 0.2256], ["N", 0.8333, 0.5, 0.2256], ["N", 0.0, 0.8333, 0.2256], ["N", 1.0, 0.3333, 0.2256], ["H", 0.3333, 1.0, 0.2465], ["H", 0.1667, 0.1667, 0.2465], ["H", 0.3333, 0.5, 0.2465], ["H", 0.5, 0.8333, 0.2465], ["H", 0.6667, 0.6667, 0.2465], ["H", 0.6667, 0.1667, 0.2465], ["H", 0.8333, 0.5, 0.2465], ["H", 0.0, 0.8333, 0.2465], ["H", 1.0, 0.3333, 0.2465], ["O", 0.9423, 0.2836, 0.9035], ["O", 0.8435, 0.0306, 0.6551], ["O", 0.4875, 0.3415, 0.8869], ["O", 0.8578, 0.8843, 0.8193], ["O", 0.2173, 0.0295, 0.9177], ["O", 0.7887, 0.9433, 0.8707], ["O", 0.1716, 0.3349, 0.6102], ["O", 0.6585, 0.3309, 0.9622], ["Zn", 0.4402, 0.125, 0.767], ["O", 0.8253, 0.6684, 0.6125], ["Zn", 0.3707, 0.2461, 0.6776], ["Zn", 0.6606, 0.5231, 0.8908], ["O", 0.9931, 0.8437, 0.6532], ["Zn", 0.9901, 0.6691, 0.8923], ["Zn", 0.3377, 0.9853, 0.8287], ["Zn", 0.6684, 0.6667, 0.9474], ["O", 0.9601, 0.5295, 0.8632], ["O", 0.8145, 0.4777, 0.6525], ["Zn", 0.9329, 0.1018, 0.7428], ["Al", 0.999, 0.8909, 0.7405], ["Al", 0.2208, 0.6182, 0.6847], ["O", 0.7239, 0.973, 0.9264], ["Zn", 0.397, 0.4386, 0.7728], ["O", 0.583, 0.5095, 0.6682], ["O", 0.4771, 0.4386, 0.8092], ["O", 0.3212, 0.6596, 0.9595], ["O", 0.0058, 0.0187, 0.6107], ["O", 0.7468, 0.3641, 0.8095], ["Zn", 0.1421, 0.1324, 0.8426], ["O", 0.9824, 0.3252, 0.6526], ["O", 0.076, 0.807, 0.7201], ["Al", 0.8715, 0.1794, 0.6747], ["Zn", 0.8045, 0.34, 0.7719], ["Zn", 0.2781, 0.1816, 0.7296], ["Zn", 0.565, 0.9882, 0.925], ["Al", 0.8314, 0.3369, 0.6332], ["O", 0.5452, 0.1558, 0.9165], ["O", 0.3499, 0.1571, 0.964], ["Zn", 0.0049, 0.8501, 0.8099], ["Zn", 0.9968, 0.6698, 0.6338], ["O", 0.5097, 0.6927, 0.8538], ["O", 0.1747, 0.8472, 0.6138], ["O", 0.8069, 0.6218, 0.9626], ["O", 0.4596, 0.8455, 0.8972], ["O", 0.4404, 0.1329, 0.6633], ["O", 0.3307, 0.2344, 0.7682], ["Al", 0.8871, 0.0559, 0.8124], ["Zn", 0.2352, 0.7495, 0.9398], ["O", 0.8242, 0.6036, 0.7042], ["O", 0.4944, 0.9936, 0.6116], ["Zn", 0.9625, 0.7775, 0.6878], ["O", 0.5841, 0.5561, 0.7533], ["O", 0.7224, 0.1943, 0.6603], ["Zn", 0.9938, 0.3205, 0.9416], ["Zn", 0.9873, 0.174, 0.6277], ["Zn", 0.0726, 0.6923, 0.7762], ["O", 0.3344, 0.1771, 0.6085], ["O", 0.1848, 0.7522, 0.9031], ["Zn", 0.3751, 0.7031, 0.7603], ["O", 0.0845, 0.5093, 0.7072], ["Zn", 0.1411, 0.4927, 0.632], ["Al", 0.0773, 0.9895, 0.8974], ["O", 0.1384, 0.1598, 0.8817], ["O", 0.6386, 0.3226, 0.7003], ["O", 0.3479, 0.0442, 0.7323], ["Zn", 0.4899, 0.1557, 0.625], ["O", 0.9681, 0.5045, 0.7578], ["O", 0.6644, 0.3253, 0.6122], ["Zn", 0.6647, 0.5014, 0.6277], ["O", 0.5706, 0.8171, 0.7621], ["O", 0.0615, 0.8749, 0.7721], ["O", 0.4983, 0.8372, 0.6535], ["O", 0.082, 0.0669, 0.7301], ["O", 0.4858, 0.5277, 0.9626], ["Zn", 0.5822, 0.4068, 0.7317], ["O", 0.9955, 0.1748, 0.8378], ["Zn", 0.5955, 0.3861, 0.7936], ["Al", 0.1854, 0.011, 0.9517], ["Al", 0.8127, 0.4807, 0.9475], ["O", 0.1907, 0.0314, 0.8194], ["O", 0.824, 0.8447, 0.7381], ["Al", 0.2597, 0.862, 0.7276], ["O", 0.4003, 0.3647, 0.7088], ["O", 0.5736, 0.0286, 0.7036], ["O", 0.7121, 0.0297, 0.8191], ["Al", 0.5837, 0.1614, 0.6831], ["Zn", 0.8294, 0.5191, 0.8342], ["O", 0.9589, 0.4698, 0.96], ["Zn", 0.7075, 0.1207, 0.7294], ["O", 0.6547, 0.6911, 0.9076], ["Zn", 0.6625, 0.9942, 0.634], ["O", 0.6675, 0.8222, 0.6135], ["O", 0.7502, 0.8426, 0.9675], ["O", 0.9827, 0.1065, 0.7816], ["O", 0.9744, 0.4846, 0.6117], ["Zn", 0.8436, 0.8035, 0.8548], ["O", 0.6719, 0.2473, 0.8646], ["O", 0.8842, 0.1538, 0.9644], ["O", 0.4887, 0.0584, 0.8009], ["O", 0.3182, 0.6467, 0.6115], ["O", 0.4709, 0.4732, 0.614], ["Zn", 0.3087, 0.3173, 0.8965], ["Zn", 0.4571, 0.6676, 0.8922], ["Al", 0.8696, 0.9993, 0.9491], ["O", 0.5059, 0.0219, 0.9624], ["O", 0.2909, 0.8019, 0.8461], ["Zn", 0.8471, 0.8636, 0.6326], ["Al", 0.3308, 0.5097, 0.9473], ["Zn", 0.1529, 0.0963, 0.7822], ["Zn", 0.5513, 0.5697, 0.836], ["O", 0.7268, 0.5982, 0.8535], ["Al", 0.509, 0.1743, 0.95], ["O", 0.2537, 0.7771, 0.759], ["Zn", 0.9475, 0.1649, 0.8761], ["Al", 0.5165, 0.1964, 0.8834], ["Al", 0.7178, 0.477, 0.6807], ["O", 0.2277, 0.2082, 0.6523], ["O", 0.6157, 0.3063, 0.76], ["O", 0.3382, 0.4931, 0.9116], ["O", 0.1754, 0.853, 0.9633], ["O", 0.3325, 0.551, 0.6733], ["Zn", 0.5092, 0.8359, 0.6931], ["Zn", 0.6084, 0.9829, 0.783], ["Zn", 0.6577, 0.1798, 0.8271], ["O", 0.0389, 0.0198, 0.9648], ["O", 0.7641, 0.1486, 0.7652], ["O", 0.0078, 0.8421, 0.8757], ["O", 0.3851, 0.0395, 0.8691], ["Zn", 0.485, 0.6786, 0.6322], ["O", 0.885, 0.1767, 0.7105], ["O", 0.3126, 0.7746, 0.7042], ["O", 0.1774, 0.3663, 0.9607], ["Al", 0.3084, 0.3115, 0.6234], ["O", 0.5514, 0.6941, 0.7094], ["Al", 0.6442, 0.7301, 0.7416], ["Zn", 0.6308, 0.8791, 0.845], ["Al", 0.7577, 0.8763, 0.9035], ["Zn", 0.9582, 0.5675, 0.7205], ["Zn", 0.1137, 0.6573, 0.8419], ["Zn", 0.154, 0.0064, 0.6329], ["Zn", 0.326, 0.8154, 0.6325], ["Al", 0.4632, 0.534, 0.6907], ["O", 0.9991, 0.6714, 0.8133], ["Zn", 0.1204, 0.4715, 0.7429], ["O", 0.8191, 0.183, 0.6108], ["O", 0.2742, 0.5058, 0.7633], ["O", 0.8139, 0.5052, 0.9114], ["O", 0.1585, 0.6575, 0.6545], ["Al", 0.3264, 0.8631, 0.8806], ["O", 0.9287, 0.9503, 0.9177], ["Zn", 0.8434, 0.3617, 0.8857]]}, "definitions": "The barrier for holes is the channel's valence edge less the insulator's, and that for electrons is the insulator's conduction edge less the channel's. By our own rule, the glass's valence edge passes over one filled level for every 20 anions, which in oxides usually puts it 0.2 to 0.7 eV under the highest, and with nitrogen can put it further. Its conduction edge passes over up to as many empty levels that are spread over fewer than ten atoms.", "run_times": ["r²SCAN and HSE06 on the channel's crystal (4 atoms): 11 s on 16 vCPUs (Intel Xeon).", "melt, quench and vibrations of the glass with PET-MAD, 6 runs (129 atoms): 1,602 to 2,040 s each on 4 vCPUs (AMD EPYC, Intel Xeon).", "r²SCAN relaxation of the glass in the DFT code, 6 runs (129 atoms): 251 to 1,633 s each on 16 vCPUs (Intel Xeon).", "levels of the glass in the DFT code, once with HSE06 and twice with dielectric-dependent PBE0, 6 runs (129 atoms): 436 to 1,385 s each on 16 vCPUs (Intel Xeon).", "melt and quench of the insulator on the channel with PET-MAD, 10 runs (319 atoms): 819 to 1,285 s each on 16 vCPUs (AMD EPYC, Intel Xeon).", "r²SCAN relaxation of the stack in the DFT code, 10 runs (409 atoms): 409 to 1,229 s each on 16 vCPUs (Intel Xeon)."]}